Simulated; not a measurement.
{"formula": "MgCdS2", "space_group": "P3m1", "property": "refractive index and optical absorption", "method": {"name": "r²SCAN by independent particles, moved to HSE06's gap, without excitons, local fields, phonons or spin–orbit coupling", "program": "dft", "known_error": "In our tests on 54 crystals with direct gaps over 1.2 eV, it missed the refractive index measured below the gap by 3% on average, while Abbe numbers were about a quarter too high, and absorption near the edge was often only half the measured."}, "notes": ["The onsets share the error of HSE06's gap. In our tests on 150 semiconductors to which it gave 1 to 4 eV, HSE06 missed the measured gap by 0.3 eV on average, and was up to about 1 eV too narrow in ionic ones.", "The remaining notes are on the crystal's structure and ground state.", "The gap in r²SCAN is typically 20 to 30% too narrow, by our tests."], "structure": {"cell": {"a": 4.093, "c": 6.627}, "sites": [["Mg", "1a", 0, 0, 0], ["Cd", "1b", "1/3", "2/3", 0.4938], ["S", "1a", 0, 0, 0.6296], ["S", "1b", "1/3", "2/3", 0.1094]], "relaxed_in": "r²SCAN", "starting_structure": "a calculated one from the Open Quantum Materials Database"}, "values": {"refractive_index_at_long_wavelengths": 2.12, "electronic_permittivity": 4.48, "refractive_index_at_589_nm": 2.21, "refractive_index_at_589_nm_by_polarisation": {"across c": 2.2, "along c": 2.22}, "birefringence_at_long_wavelengths": 0.017, "birefringence_at_589_nm": 0.014, "abbe_number": 16, "onset_of_direct_absorption_at_1_per_μm_eV": 3.05, "onset_above_band_gap_eV": 0.03, "onset_of_direct_absorption_at_10_per_μm_eV": 4.14, "direct_absorption_at_589_nm_per_μm": 0, "efficiency_of_an_ideal_solar_cell_0.5_μm_thick_by_direct_absorption_percent": 3.9}, "ground_state": {"method": "r²SCAN", "program": "dft", "energy_above_hull_meV_per_atom": 16, "magnetic_order": "none"}, "notes_on_the_results": {"notes": ["Every transition is moved up by 0.53 eV, which makes the least direct gap 3.02 eV, as in HSE06. That is also its band gap.", "The transition across r²SCAN's least direct gap, at Γ, is allowed: its Kane energy 2|p|²/m is 5.94 eV, as a mean over polarisations (8.9 across c and 0.00 along c). That is summed over the 2 transitions within about 0.03 eV of the lowest.", "Some polarisation reaches 1 per μm at 3.03 eV, and at 3.25 eV all of them do, a spread of 0.21 eV. By axis, it is first reached at 3.03 eV across c and 3.25 eV along c.", "Up to 10 eV, the mean ε₂, smoothed, has peaks of 6.1 at 5.7 eV, 6.1 at 6.2 eV, 8.7 at 7.3 eV and 7.5 at 8.4 eV.", "Sunlight (AM1.5G) offers 1.7 mA/cm² above the band gap of 3.02 eV, of which a film 500 nm thick on a mirror, with no reflection at its front, absorbs 1.6. With only the radiative loss of a perfect absorber with that gap, a film's efficiency would be 3.9%."]}, "run_times": {"this_property": ["HSE06 single point (4 atoms, 144 k-points): 8 s on 16 vCPUs (AMD EPYC).", "r²SCAN single point with independent-particle optics, 2 runs (4 atoms, 240 k-points): 7 s (1 k-point for the optics, 8 empty bands) and 47 s (19 empty bands) on 4 vCPUs (AMD EPYC).", "Together these used 5.7 vCPU-minutes."]}}